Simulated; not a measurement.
{"formula": "ScMnRh2", "space_group": "Fm-3m", "property": "magnetic ground state among collinear orders", "method": {"name": "r²SCAN", "program": "dft", "known_error": "On metals of V to Ni other than oxides and halides in our tests, it told rightly whether a magnet has a net moment or is an antiferromagnet in 82 of 96, made strong magnets' net moments 14% too large on average, and gave moments to 13 of 22 that have no magnetic order. Its competing phases and elements may have used any of our builds. Put on one zero, their energies agreed within 0.13 meV per atom in nine of ten, but about one magnetic run in fifty ended in another state."}, "notes": ["The moments are spins alone, and a site's is that within a sphere whose radius is about 0.4 of its atom's shortest bond.", "The polarisation is averaged over about 0.1 eV.", "Moments that are too large can reverse the polarisation's sign, as they do in iron.", "In our tests r²SCAN made most magnetic metals' net moments too large, a few by over half. A weak moment can be several times too large, and even a large one may not be real."], "caution": "Some of these results are doubtful; see the notes after them.", "values": {"magnetic_order": "ferromagnetic", "kind_of_order_is_decided_in_this_method": true, "net_moment_μB_per_formula_unit": 4.49, "magnetisation_T": 0.86, "site_moments_μB": {"Sc": -0.14, "Mn": 3.96, "Rh": 0.42}, "spin_polarisation_at_fermi_level_percent": 44, "list_of_orders": [{"order": "parallel spins", "energy_meV_per_magnetic_atom": 0}, {"order": "spins opposed in 1/4 of the Mn–Mn pairs at 4.41 Å and half at 6.24 Å", "energy_meV_per_magnetic_atom": 22}, {"order": "spins opposed in half of the Mn–Mn pairs at 4.41 Å and all at 6.24 Å", "energy_meV_per_magnetic_atom": 37}, {"order": "spins opposed in 2/3 of the Mn–Mn pairs at 4.41 Å and 1/3 at 6.24 Å", "energy_meV_per_magnetic_atom": 83}]}, "structure": {"cell": {"a": 6.244}, "sites": [["Sc", "4a", 0, 0, 0], ["Mn", "4b", 0.5, 0.5, 0.5], ["Rh", "8c", 0.25, 0.25, 0.25]], "relaxed_in": "r²SCAN", "starting_structure": "a calculated one from the Open Quantum Materials Database"}, "ground_state": {"method": "r²SCAN", "program": "dft", "energy_above_hull_meV_per_atom": 14}, "notes_on_the_results": {"notes": ["By their coarse meshes of k-points, the list's energies can be several meV off.", "The crystal lies 14 meV per atom above another structure of this formula, one from OQMD in space group P4/mmm.", "This is the lowest state found from six collinear starts. The list's distances and energies, per Mn, are from rougher runs with fewer k-points, on the structure relaxed from parallel spins. With the two compared states relaxed and with the full k-points, the best other state of short period (spins opposed in half of the pairs at 4.41 Å and all at 6.24 Å) lies 31 meV per Mn higher. An order that turns over less often, as with two layers up and two down, or unevenly, as with one spin in four, lies closer to parallel spins, at +17.3 meV per Mn with the full k-points, but isn't counted as the best other state. The list leaves out further states, from +94 up.", "It isn't a half-metal: the majority spin has a gap of 0.08 eV, but the Fermi level lies 0.18 eV above it."]}}